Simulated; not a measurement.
{"formula": "Ti4MoCu", "space_group": "P4/mmm", "property": "relaxed structure and formation energy", "method": {"name": "r²SCAN", "program": "dft", "known_error": "On alloys and other crystals with few anions or none in our tests, it missed measured formation enthalpies by 0.05 eV per atom and volumes by 1.5% on average. Its competing phases and elements may have used any of our builds. Put on one zero, their energies agreed within 0.13 meV per atom in nine of ten, but about one magnetic run in fifty ended in another state."}, "notes": ["A learned potential took the relaxation's first steps, and DFT finished it. No distortion of lower symmetry was looked for, except any that an order of spins or orbitals brings, so the crystal may be unstable against one.", "The hull is built from a list of measured and predicted phases of these elements, in the same method. Most of those were relaxed by a learned potential and then loosely by DFT, which in a few left the potential's cell as it was.", "In our tests the cohesive energies of 22 transition metals missed by 0.4 eV per atom on average, and a compound carries its elements' errors in proportion.", "The states at the Fermi level are averaged over about 0.1 eV.", "A label such as Ti1 counts that element's sites, in the structure's order.", "The formation energy is relative to ω-Ti (lower in r²SCAN than its usual form), bcc Mo and fcc Cu.", "Our list of phases has no other structure of this formula, so none was compared."], "caution": "Some of these results are doubtful; see the notes after them.", "values": {"formation_energy_eV_per_atom": -0.021, "energy_above_hull_meV_per_atom": 81, "cohesive_energy_eV_per_atom": 4.73, "band_gap_eV": 0.0, "states_at_fermi_level_per_eV_per_atom": 1.29, "unenhanced_sommerfeld_coefficient_mJ_per_K2_per_mol_of_atoms": 3.05, "density_g_per_cm3": 6.18, "volume_Å3_per_atom": 15.72, "magnetic_order": "ferromagnetic", "kind_of_order_is_decided_in_this_method": false, "net_moment_μB_per_formula_unit": 1.02, "dimensions_of_bonding": 3, "is_polar": false, "nearest_neighbours_Å": {"Ti–Cu": 2.69, "Ti–Mo": 2.69}, "neighbours": {"Ti1": "4 Cu at 2.69 Å, 9 Ti (4 at 2.83, 1 at 2.99 and 4 at 3.15 Å) and 1 Mo at 3.24 Å", "Ti2": "4 Mo at 2.69 Å, 9 Ti (4 at 2.83, 1 at 2.99 and 4 at 3.15 Å) and 1 Cu at 3.24 Å", "Mo": "10 Ti (8 at 2.69 and 2 at 3.24 Å) and 4 Mo at 3.15 Å", "Cu": "10 Ti (8 at 2.69 and 2 at 3.24 Å) and 4 Cu at 3.15 Å"}, "lowest_mixture_of_other_formulas": [{"formula": "Ti2Cu", "space_group": "I4/mmm", "share_of_atoms": 0.5, "formation_energy_eV_per_atom": -0.117, "structure_is_from": "the Materials Project"}, {"formula": "Ti2Mo", "space_group": "C2/m", "share_of_atoms": 0.5, "formation_energy_eV_per_atom": -0.087, "structure_is_by_analogy": true}], "energy_above_that_mixture_meV_per_atom": 81}, "structure": {"cell": {"a": 3.154, "c": 9.482}, "sites": [["Ti", "2g", 0, 0, 0.3422], ["Ti", "2h", 0.5, 0.5, 0.1579], ["Mo", "1a", 0, 0, 0], ["Cu", "1d", 0.5, 0.5, 0.5]], "relaxed_in": "r²SCAN", "before_relaxation": {"source": "a calculated one from the Alexandria database", "space_group": "P4/mmm", "cell": {"a": 3.141, "c": 9.654}, "sites": [["Ti", "2g", 0, 0, 0.3387], ["Ti", "2h", 0.5, 0.5, 0.1602], ["Mo", "1a", 0, 0, 0], ["Cu", "1d", 0.5, 0.5, 0.5]]}}, "notes_on_the_results": {"notes": ["The magnetic order is undecided, since the lowest states are too close to rank with confidence. DFT often gives a metal weak moments that the real one lacks, so this one's may not be real."]}, "run_times": {"relaxation_and_ground_state": ["The learned potential PET-MAD, first guess at the structure, which DFT may not use (6 atoms): 10 s on 4 vCPUs (AMD EPYC).", "r²SCAN single point, 16 runs: from 7 s (6 atoms, 486 k-points, light settings) to 59 s (12 atoms, 294 k-points, spin-polarised, light settings) on 4 vCPUs (AMD EPYC), summing to 6.6 min.", "r²SCAN single point, 4 runs (12 atoms, spin-polarised): from 12 s to 34 s (both of those: 300 k-points, light settings) on 16 vCPUs, summing to 78 s.", "r²SCAN relaxation, 2 runs (6 atoms, 392 k-points, spin-polarised, 5 steps): 10 to 12 s each on 16 vCPUs (AMD EPYC).", "r²SCAN relaxation (6 atoms, 392 k-points, 5 steps): 16 s on 4 vCPUs (AMD EPYC).", "r²SCAN single point (12 atoms, 400 k-points, spin-polarised, light settings): 67 s on 16 vCPUs (AMD EPYC).", "r²SCAN single point with band energies (6 atoms, 968 k-points, bands at 234 k-points, spin-polarised): 12 s on 16 vCPUs (AMD EPYC).", "Together these used 76 vCPU-minutes."]}}